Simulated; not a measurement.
{"formula": "Ce2Zn5Sn", "space_group": "Cmcm", "property": "optical response and colour of a metal", "method": {"name": "r²SCAN", "program": "dft", "known_error": "In our tests on 21 metals, its reflectance near 633 nm missed the measured one by 4 percentage points in the median, but by 19 to 28 in copper, TiN and AuAl₂, and in an earlier test by 38 in VN."}, "notes": ["The spectrum is that of independent particles, without local fields or spin–orbit coupling. The free electrons' damping isn't calculated, but taken as 0.1 eV. The transitions between bands are smeared by 0.1 eV, and their lifetimes, which would smooth peaks and dips, are left out.", "A reflectance is a flat surface's at normal incidence, and the colour is that of its mirror reflection in daylight. They and ε are means over polarisations. The film is free-standing and has that mean ε, and the sunlight is AM1.5G. The sphere is far smaller than the wavelength, and a value for a range is a mean over photon energy. The dip is the lowest clear local minimum from 390 to 750 nm, and its place is only rough.", "These are the figures of the magnetic order that is given, and can change much with that order. The plasma energy and colour can be far off if the moments are false. Correlation, which makes the electrons of a narrow f band heavier, is left out, so the real plasma energies are probably lower. r²SCAN misplaces the f levels of Ce, so the transitions from or to them are unreliable.", "The lowest plasmon is taken as the first energy at which ε₁ rises through zero with an ε₂ under 2, or under 5 if that zero is sharp. The strongest peak of energy loss can lie far higher. Over 8 eV ε₁ often grazes zero, so the plasmon can be many eV wide, and another zero could have counted. Its energy hasn't been tested against measurement.", "The remaining notes are on the crystal's structure and ground state.", "r²SCAN leaves the 4f electron of trivalent Ce at the Fermi level, which can make an insulator a metal. A partly filled 4f shell has several states in r²SCAN, and a calculation can end in one that is up to 0.1 eV per atom above the lowest.", "r²SCAN can give a metal moments that are too large, or that the real one lacks, and can choose the wrong order."], "values": {"unscreened_plasma_energy_of_free_electrons_eV": 2.37, "least_unscreened_plasma_energy_over_polarisations_eV": 1.52, "polarisation_of_plasmon_and_onset": "along a", "lowest_plasmon_eV": 13.07, "interband_onset_eV": null, "reflectance_percent": {"450 nm": 47, "550 nm": 50, "633 nm": 54, "650 nm": 55}, "permittivity_at_633_nm": {"ε1": -1.7, "ε2": 19}, "dip_in_reflectance": {"wavelength_nm": 460, "reflectance_percent": 47}, "interband_ε2": {"0.5 eV": 60, "0.75 eV": 41, "1 eV": 31, "1.25 eV": 27, "1.5 eV": 28, "2 eV": 19, "3 eV": 16, "5 eV": 8.4}, "plasmonic_quality_−ε1/ε2_at_633_nm": 0.09, "colour_CIELAB": {"L*": 76, "a*": 2, "b*": 3, "C*": 4}, "sunlight_absorbed_by_an_opaque_piece_percent": 45, "daylight_through_a_10_nm_film_percent": 26, "width_of_hyperbolic_range_eV": 0.0, "absorption_of_a_small_sphere_in_water_um2_per_um3": {"400 to 700 nm": 15, "700 to 1350 nm": 5.0}, "mean_interband_ε2_from_800_to_2500_nm": 36}, "structure": {"cell": {"a": 4.488, "b": 16.499, "c": 9.027}, "sites": [["Ce", "4a", 0, 0, 0], ["Ce", "4c", 0, 0.2063, 0.25], ["Zn", "4c", 0, 0.3952, 0.25], ["Zn", "8f", 0, 0.186, 0.6093], ["Zn", "8f", 0, 0.3421, 0.5145], ["Sn", "4c", 0, 0.5565, 0.25]], "relaxed_in": "r²SCAN", "starting_structure": "a measured one from the Crystallography Open Database"}, "ground_state": {"method": "r²SCAN", "program": "dft", "energy_above_hull_meV_per_atom": 0, "magnetic_order": "ferromagnetic"}, "notes_on_the_results": {"notes": ["The free electrons' plasma energy is 2.37 eV (3.2 along a, 1.5 along b and 2.0 along c). The plasmon is given for light polarised along a, where the crystal conducts best. That polarisation's ε₁ first rises through zero at 1.04 eV, but with an ε₂ of 25 that is too damped to count as a plasmon. The lowest zero that is sharp, or has little loss, is the plasmon at 13.07 eV.", "For light polarised along a, the ε₂ of the transitions between bands is already over 1 at 0.3 eV, the lowest energy that is looked at, so no onset is given. A clear window, in which it stays under 1 just above the plasmon, is looked for only where the plasmon lies under 5 eV.", "At 633 nm, by axis, ε is 0.00 + 17i along a, −5.7 + 25i along b and 0.55 + 17i along c. Depending on the polarisation, it reflects 51% along a, 62% along b and 51% along c, a contrast of 11 points.", "The absorption of a small sphere of it in water has no strong, clear peak between 0.5 and 5 eV, but rises to 63 μm² per μm³ by 5 eV. The sphere's plasmon needs ε₁ near −3.5 and a small ε₂.", "From 1.90 eV to 3.58 eV, ε₁ is negative for one polarisation and positive for another, and that is the widest of several such stretches. But to count as hyperbolic it has to be larger in size than ε₂ in both, and no such range is 0.05 eV wide. Within that stretch it comes nearest at 2.57 eV, where ε is 3.1 + 12i along a, −3.9 + 16i along b and 3.7 + 16i along c."]}, "run_times": {"this_property": ["r²SCAN single point with independent-particle optics, with its SCF unconverged (16 atoms, 288 k-points, 143 empty bands, spin-polarised): 9.1 min on 16 vCPUs (AMD EPYC).", "r²SCAN single point with independent-particle optics (16 atoms, 288 k-points, 143 empty bands, k·p interpolation between the k-points, spin-polarised): 47 min on 32 vCPUs (Intel Xeon).", "Together these used 27 vCPU-hours."]}}